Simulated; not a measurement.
{"material": "amorphous SiO₂/largely crystalline HfO₂ with an oxide layer of 50% Be and 50% Mg", "family": "dipole layers between amorphous silica and largely crystalline hafnia", "design": {"dopant": "Mg", "codopant": "Be", "share": 50}, "added_cations_1e14_per_cm2": {"Be": 3.63, "Mg": 3.63}, "method": "Learned potentials made this structure. NEP89 quenched the two films, and PET-MAD relaxed them, and then, with every mass set to 25 u, melted the middle of the stack at 5000 K, held it at 3200 K for 4.5 ps, cooled it to 1400 K in 9 ps and then to 100 K, and relaxed it. r²SCAN at 500 eV (PAW, Γ point, dipole correction) then relaxed it for up to 12 steps, towards 0.12 eV/Å. Atoms tagged 0 stayed where the potentials put them, and those tagged 2 moved as one body. The undoped stacks' and crystalline oxides' values were calculated beforehand in the DFT code, with the same PAW files. A threshold shift is the vacuum step of a blank, which is the same stack with a layer of HfO₂, less this stack's.", "check_against_measurements": "This method missed its check: for six elements, differences between mean shifts were 0.32 V off, where 0.25 was allowed and predicting no change gives 0.44. That supports a large change's direction, and not its size. The other quantities are unchecked. No measured shift was compared for Be.", "limits": "There is no silicon channel, gate metal or fixed charge, and the layer was put at the interface by hand. The potentials have no explicit long-range electrostatics. PET-MAD's energies favour large dipoles more than r²SCAN's do, so it probably exaggerates differences between layers. The slab's free faces can set its gap. The melt's height is fixed by an assumed volume for each oxide, which the added thickness mostly repeats.", "note": "This is one small glass. Its step scatters from glass to glass by 0.6 to 1.2 V, depending on the layer, so only the mean of many is a prediction. A state's shares are as the DFT code divides it among the atoms, and another division would give other shares.", "zero_of_the_shifts": "The blank only adds HfO₂ to HfO₂, which should shift nothing, yet its vacuum step lies 0.26 ± 0.05 V from that of the stack with no layer, for an unknown cause. So the zero of these shifts is unsure by about that much, and those from the blank were mostly more negative than the measured ones. This layer's mean shift is negative from the blank and positive from the stack with no layer, so the calculation doesn't show which way it moves a threshold.", "threshold_shift_of_all_cells_V": {"mean": -0.134, "standard_error": 0.073, "cells": 125, "mean_from_the_stack_with_no_layer": 0.137}, "r2SCAN": {"vacuum_step_hafnia_less_silica_eV": -1.944, "slab_gap_eV": 3.753, "highest_filled_state_shares": {"O": 0.94, "Si": 0.05, "Hf": 0.0, "Mg": 0.01, "Be": 0.0}, "lowest_empty_state_shares": {"O": 0.44, "Si": 0.0, "Hf": 0.54, "Mg": 0.01, "Be": 0.0}, "threshold_shift_V": 0.419, "largest_force_left_eV_per_angstrom": 0.104, "dopants": {"Be": {"effective_coordination_number": 3.39, "oxygen_bond_angstrom": 1.584, "share_of_its_oxygens_on_Si": 0.5, "share_of_its_oxygens_on_Hf": 0.4}, "Mg": {"effective_coordination_number": 4.2, "oxygen_bond_angstrom": 2.023, "share_of_its_oxygens_on_Si": 0.53, "share_of_its_oxygens_on_Hf": 0.65}}, "Si_O_Si_bridges": 41, "oxygens_on_one_Si": 14, "O_O_bonds": 0}, "structure_from_the_learned_potentials": {"cell_angstrom": [10.5, 10.5, 28.0], "elements": "O Si Si O O O Si O O O O Si O Si Si O Si Si O O O Si Si O O O O O O O O O Si O O O Si Si O O O Si O O O O Si O Si O Si O O O O Si O O Si Si O O Si Si O O Si O Si O O O Hf O O Hf O O Hf O O O Hf Hf Hf O O Hf O O Hf O O Hf O O O Hf O O O O O O Hf Hf O O O O O O O O O O O Hf Hf O O O O O O Hf Hf O O Hf O O Hf Hf Hf O O O O Hf O Hf Hf Hf O Mg O Mg Be O Be Be Mg O Be O O O Mg O", "tags": "1101111001111010111110111011011110010100000000110000011001111100100100001221221122211221221112221111111221112112122212211121221222112222211112211111111111111111", "positions_angstrom": [[1.409, 2.574, 9.824], [1.701, 7.887, 9.548], [0.545, 3.571, 9.017], [7.504, 4.734, 13.501], [10.479, 4.717, 10.122], [7.294, 2.561, 12.158], [7.07, 2.53, 10.563], [4.433, 6.752, 5.43], [5.133, 9.379, 5.926], [8.363, 9.552, 10.693], [4.858, 5.5, 9.678], [9.968, 6.128, 10.701], [9.738, 10.03, 13.18], [8.955, 9.348, 7.067], [5.412, 7.96, 13.214], [5.259, 4.156, 5.486], [8.894, 5.515, 13.658], [7.026, 9.572, 11.621], [1.839, 10.201, 12.288], [2.959, 2.512, 12.766], [5.159, 3.59, 13.566], [8.358, 6.497, 8.32], [2.818, 8.922, 12.149], [8.171, 1.56, 9.876], [2.152, 2.825, 15.305], [4.256, 7.725, 7.868], [8.656, 6.56, 9.884], [9.588, 6.12, 12.285], [6.817, 6.023, 8.244], [3.53, 0.505, 9.946], [6.676, 8.088, 12.213], [7.094, 10.497, 12.98], [5.061, 0.501, 9.646], [9.848, 2.943, 8.043], [9.446, 10.3, 8.281], [4.3, 9.205, 12.833], [4.066, 5.213, 5.864], [2.147, 1.825, 13.993], [5.896, 3.523, 7.896], [5.955, 1.586, 5.971], [10.474, 4.151, 5.753], [6.244, 3.152, 6.35], [1.408, 8.662, 8.104], [2.59, 8.597, 5.863], [10.284, 9.016, 6.141], [8.441, 7.936, 7.64], [6.715, 3.319, 13.49], [10.403, 0.539, 10.804], [6.064, 0.06, 6.584], [7.864, 3.404, 6.164], [1.165, 8.214, 6.571], [2.559, 4.74, 5.416], [1.379, 4.453, 7.92], [5.6, 1.98, 10.18], [0.614, 1.6, 13.376], [1.242, 4.994, 6.368], [0.971, 6.608, 6.399], [2.429, 6.472, 9.3], [0.35, 0.331, 12.336], [9.106, 0.232, 9.835], [5.865, 9.949, 10.585], [7.116, 4.074, 10.068], [9.262, 3.897, 6.828], [3.867, 6.323, 8.657], [2.762, 8.559, 10.591], [5.434, 0.229, 8.084], [4.122, 8.143, 6.269], [0.42, 7.451, 10.441], [6.134, 4.733, 8.958], [9.126, 5.378, 7.47], [7.634, 10.082, 6.427], [3.843, 5.244, 7.463], [3.496, 2.022, 17.171], [5.525, 7.585, 20.767], [5.523, 10.308, 20.573], [1.244, 4.755, 15.19], [9.024, 7.584, 20.765], [7.276, 5.098, 22.528], [0.338, 7.387, 16.966], [4.423, 8.757, 18.27], [9.027, 10.308, 20.574], [0.274, 2.658, 22.578], [9.024, 3.805, 22.155], [8.876, 0.098, 18.186], [8.356, 0.538, 14.445], [3.773, 5.099, 22.528], [9.022, 2.334, 20.765], [3.829, 7.36, 17.05], [3.773, 7.907, 22.58], [7.274, 2.657, 22.584], [7.327, 7.8, 16.124], [3.194, 8.553, 15.516], [0.828, 6.783, 15.051], [9.026, 9.054, 22.157], [0.275, 7.907, 22.58], [0.275, 10.349, 22.531], [2.681, 4.993, 13.676], [1.965, 5.054, 18.416], [5.064, 3.342, 17.364], [2.006, 7.98, 17.922], [7.585, 3.992, 17.75], [8.87, 6.849, 17.109], [0.184, 0.88, 18.934], [0.273, 5.099, 22.528], [2.025, 3.804, 22.155], [8.955, 5.27, 18.383], [3.852, 5.957, 18.821], [8.388, 9.274, 15.269], [7.274, 10.347, 22.53], [3.866, 1.011, 18.903], [2.228, 7.709, 13.109], [9.026, 5.058, 20.571], [2.29, 3.199, 18.165], [2.025, 10.307, 20.573], [5.525, 5.059, 20.572], [5.525, 2.334, 20.768], [7.275, 6.203, 19.017], [5.525, 3.805, 22.155], [7.274, 6.47, 21.055], [5.174, 0.676, 16.547], [8.593, 1.09, 16.496], [0.29, 6.281, 18.971], [2.025, 2.333, 20.766], [7.205, 1.074, 18.893], [3.774, 2.658, 22.581], [3.774, 1.218, 21.056], [5.747, 5.016, 18.321], [7.275, 7.906, 22.582], [2.023, 5.058, 20.572], [2.025, 9.054, 22.156], [0.242, 4.891, 17.056], [2.211, 0.314, 16.964], [0.273, 6.469, 21.054], [5.525, 9.055, 22.157], [0.273, 1.219, 21.055], [2.024, 7.585, 20.764], [3.774, 10.348, 22.532], [0.812, 9.092, 15.325], [4.636, 6.597, 13.092], [1.581, 9.92, 18.564], [2.843, 0.485, 14.585], [7.273, 1.219, 21.057], [3.774, 6.47, 21.054], [5.573, 10.307, 18.387], [7.238, 9.192, 17.668], [4.552, 10.006, 14.917], [10.007, 4.526, 14.3], [9.82, 8.315, 14.171], [2.076, 9.981, 15.63], [5.826, 8.403, 14.753], [1.847, 8.005, 14.693], [3.707, 3.823, 13.32], [2.779, 1.934, 10.847], [8.505, 6.85, 14.517], [3.164, 6.37, 13.232], [5.721, 6.48, 16.849], [7.209, 2.318, 14.71], [2.636, 5.695, 16.578], [6.921, 2.373, 16.759], [10.264, 9.094, 17.942]]}, "structure_after_r2SCAN": {"cell_angstrom": [10.5, 10.5, 28.0], "elements": "O Si Si O O O Si O O O O Si O Si Si O Si Si O O O Si Si O O O O O O O O O Si O O O Si Si O O O Si O O O O Si O Si O Si O O O O Si O O Si Si O O Si Si O O Si O Si O O O Hf O O Hf O O Hf O O O Hf Hf Hf O O Hf O O Hf O O Hf O O O Hf O O O O O O Hf Hf O O O O O O O O O O O Hf Hf O O O O O O Hf Hf O O Hf O O Hf Hf Hf O O O O Hf O Hf Hf Hf O Mg O Mg Be O Be Be Mg O Be O O O Mg O", "tags": "1101111001111010111110111011011110010100000000110000011001111100100100001221221122211221221112221111111221112112122212211121221222112222211112211111111111111111", "positions_angstrom": [[1.434, 2.615, 9.852], [1.725, 7.853, 9.484], [0.545, 3.571, 9.017], [7.608, 4.596, 13.242], [10.468, 4.723, 10.095], [7.202, 2.359, 12.091], [6.95, 2.455, 10.505], [4.433, 6.752, 5.43], [5.133, 9.379, 5.926], [8.284, 9.57, 10.684], [4.852, 5.496, 9.677], [10.005, 6.15, 10.644], [9.675, 10.16, 13.086], [8.955, 9.348, 7.067], [5.414, 7.635, 12.99], [5.259, 4.156, 5.486], [8.982, 5.371, 13.501], [6.906, 9.456, 11.545], [1.642, 9.783, 12.19], [3.294, 2.336, 12.542], [5.255, 3.574, 13.655], [8.358, 6.497, 8.32], [2.797, 8.675, 12.022], [8.032, 1.512, 9.761], [2.434, 2.573, 15.051], [4.256, 7.725, 7.868], [8.658, 6.57, 9.882], [9.694, 6.162, 12.238], [6.817, 6.023, 8.244], [3.412, 0.451, 9.828], [6.675, 7.904, 12.006], [6.832, 10.29, 12.967], [4.954, 0.423, 9.603], [9.848, 2.943, 8.043], [9.446, 10.3, 8.281], [4.297, 8.899, 12.677], [4.066, 5.213, 5.864], [2.426, 1.615, 13.7], [5.896, 3.523, 7.896], [5.955, 1.586, 5.971], [10.474, 4.151, 5.753], [6.244, 3.152, 6.35], [1.408, 8.662, 8.104], [2.59, 8.597, 5.863], [10.284, 9.016, 6.141], [8.441, 7.936, 7.64], [6.772, 3.221, 13.417], [10.347, 0.562, 10.704], [6.064, 0.06, 6.584], [7.864, 3.404, 6.164], [1.165, 8.214, 6.571], [2.559, 4.74, 5.416], [1.379, 4.453, 7.92], [5.443, 1.939, 10.158], [0.904, 1.534, 13.093], [1.242, 4.994, 6.368], [0.971, 6.608, 6.399], [2.394, 6.409, 9.236], [0.382, 0.279, 12.189], [9.031, 0.23, 9.8], [5.753, 9.865, 10.523], [7.044, 4.021, 10.094], [9.262, 3.897, 6.828], [3.867, 6.323, 8.657], [2.885, 8.466, 10.444], [5.434, 0.229, 8.084], [4.122, 8.143, 6.269], [0.439, 7.477, 10.388], [6.134, 4.733, 8.958], [9.126, 5.378, 7.47], [7.634, 10.082, 6.427], [3.843, 5.244, 7.463], [3.608, 1.73, 16.81], [5.594, 7.256, 20.457], [5.592, 9.98, 20.263], [1.303, 4.446, 14.979], [9.093, 7.256, 20.455], [7.345, 4.77, 22.218], [0.429, 7.186, 16.773], [4.707, 8.362, 17.824], [9.096, 9.979, 20.264], [0.342, 2.329, 22.268], [9.093, 3.477, 21.845], [8.969, -0.173, 17.94], [8.231, 0.375, 14.309], [3.842, 4.77, 22.218], [9.091, 2.005, 20.455], [3.903, 7.036, 16.666], [3.842, 7.578, 22.27], [7.343, 2.328, 22.273], [7.383, 7.498, 15.943], [3.21, 8.274, 15.199], [0.944, 6.462, 14.933], [9.094, 8.726, 21.847], [0.344, 7.578, 22.27], [0.344, 10.021, 22.22], [2.701, 4.734, 13.443], [2.056, 4.672, 18.134], [5.167, 3.002, 17.151], [2.158, 7.799, 17.627], [7.662, 3.704, 17.499], [8.986, 6.553, 16.87], [0.289, 0.636, 18.645], [0.342, 4.771, 22.218], [2.094, 3.476, 21.845], [9.056, 4.944, 18.079], [3.92, 5.667, 18.532], [8.298, 9.06, 15.036], [7.343, 10.019, 22.22], [3.83, 0.549, 18.558], [2.238, 7.367, 12.86], [9.095, 4.73, 20.261], [2.455, 2.83, 17.909], [2.094, 9.979, 20.263], [5.594, 4.73, 20.262], [5.594, 2.005, 20.458], [7.353, 5.902, 18.717], [5.594, 3.477, 21.845], [7.343, 6.141, 20.744], [5.323, 0.379, 16.249], [8.657, 0.856, 16.293], [0.408, 6.01, 18.638], [2.094, 2.005, 20.455], [7.26, 0.809, 18.608], [3.843, 2.329, 22.271], [3.843, 0.89, 20.746], [5.819, 4.727, 18.036], [7.344, 7.578, 22.272], [2.092, 4.73, 20.262], [2.094, 8.726, 21.846], [0.331, 4.369, 16.855], [2.266, 0.079, 16.543], [0.342, 6.14, 20.744], [5.594, 8.727, 21.847], [0.342, 0.89, 20.745], [2.093, 7.257, 20.454], [3.843, 10.02, 22.221], [0.848, 8.832, 14.932], [4.647, 6.287, 12.746], [1.749, 9.754, 18.214], [3.024, 0.218, 14.229], [7.342, 0.891, 20.746], [3.843, 6.141, 20.744], [5.671, 9.991, 18.089], [7.398, 8.909, 17.484], [4.72, 9.742, 14.58], [10.061, 4.319, 14.075], [9.741, 8.249, 13.878], [2.165, 9.687, 15.237], [5.823, 7.984, 14.552], [1.839, 7.681, 14.42], [3.841, 3.671, 13.219], [3.047, 2.118, 10.58], [8.573, 6.668, 14.389], [3.171, 6.079, 12.926], [5.795, 6.114, 16.532], [7.298, 2.232, 14.612], [2.724, 5.338, 16.333], [6.983, 2.089, 16.624], [10.393, 8.906, 17.6]]}, "run_times": ["melt and quench of 2 cells with the learned potential PET-MAD, 64 runs (160 atoms): 2,148 to 7,943 s each on 4 vCPUs (AMD EPYC, Intel Xeon).", "r²SCAN relaxation, 126 runs (160 atoms): 101 to 791 s each on 16 vCPUs (AMD EPYC, Intel Xeon).", "HSE06 single point, 4 runs (160 atoms): 426 to 880 s each on 16 vCPUs (AMD EPYC, Intel Xeon)."]}